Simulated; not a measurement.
{"formula": "Ge2VO6", "space_group": "C2/c", "property": "band gap and magnetic moments under pressure", "method": {"name": "r²SCAN+U (U = 1 eV on V), from cells of slightly less and more volume with the shape and atoms relaxed, at 0 K", "program": "dft", "known_error": "In our tests of r²SCAN on nine mostly stiff crystals without moments, the gap's dE/d ln V was on average 1.0 eV from the measured one and its dE/dP 7 meV per GPa, though a soft crystal's error per GPa can be many times that, and those tests say nothing of a magnet's slopes."}, "notes": ["The remaining notes are on the crystal's structure and ground state.", "r²SCAN+U can choose the wrong magnetic order, or give one to a crystal that really has none.", "A U can give moments to a compound with one d electron that really has none, as it does the metal SrVO₃, and VO₂, whose ions really pair."], "caution": "Some of these results are doubtful; see the notes after them.", "structure": {"cell": {"a": 9.955, "b": 8.81, "c": 5.516, "beta": 110.53}, "sites": [["Ge", "8f", 0.2036, 0.088, 0.2658], ["V", "4e", 0, 0.3989, 0.25], ["O", "8f", 0.1067, 0.4307, 0.6153], ["O", "8f", 0.1327, 0.0221, 0.9511], ["O", "8f", 0.1455, 0.2762, 0.2422]], "relaxed_in": "r²SCAN+U (U = 1 eV on V)", "starting_structure": "a calculated one from the Alexandria database"}, "values": {"gap_slope_with_pressure_meV_per_GPa": 0.1, "gap_slope_with_log_volume_eV": -0.01, "least_direct_gap_slope_with_log_volume_eV": -0.99, "log_moment_slope_with_log_volume": 0.33, "hydrostatic_bulk_modulus_GPa": 91.2}, "ground_state": {"method": "r²SCAN+U", "program": "dft", "energy_above_hull_meV_per_atom": 97, "band_gap_eV": 1.14, "magnetic_order": "ferromagnetic"}, "notes_on_the_results": {"notes": ["With 2% less and more volume (steps of 0.02 in ln V), and the shape and atoms relaxed, in the same magnetic order, the pressure changes by +1.91 and −1.74 GPa, which is a bulk modulus of 91.2 GPa. Each 1% of volume changes a by 0.34%, b by 0.40% and c by 0.32%, and the angles too.", "The r²SCAN+U gap changes by 0 meV when squeezed and by 0 meV when stretched, so dE/d ln V is −0.01 eV and dE/dP is 0.1 meV per GPa.", "The least direct gap changes by +22 meV when squeezed and by −17 meV when stretched, so its dE/d ln V is −0.99 eV and its dE/dP is 10.8 meV per GPa.", "The integral of the spin density's size, which is 0.14 μB per atom, changes by −0.68% when squeezed and by +0.65% when stretched, so d ln m/d ln V is 0.33. The net moment doesn't change.", "A small strain leads to a lower energy, so the structure may be unstable, and these results are for it with its symmetry kept.", "A slope of under 1 eV in the volume is within the method's error, so even its sign is unsure.", "The remaining notes are on the crystal's structure and ground state.", "The crystal lies 97 meV per atom above another structure of this formula, one from our own calculations in space group P4_2/mnm."]}, "run_times": {"this_property": ["r²SCAN+U relaxation in a fixed cell, 9 runs (18 atoms, 175 k-points, spin-polarised): from 25 s (3 steps) to 67 s (6 steps) on 16 vCPUs (AMD EPYC), summing to 6.9 min.", "r²SCAN+U single point with band energies, 3 runs (18 atoms, 175 k-points, bands at 60 k-points, spin-polarised): 21 to 24 s each on 16 vCPUs (AMD EPYC), summing to 68 s.", "Together these used 2.1 vCPU-hours."]}}